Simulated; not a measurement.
{"subject": "Diffusion of one Sn adatom on Mo(100)", "series": ["Adatoms on Mo(100), in which the adatom changes", "Sn adatoms on metals' bcc (100) faces, in which the substrate's metal changes"], "substrate": "The cell has Mo₉₆ and one adatom, in 12.52 × 12.52 Å at 90°, and is 23.3 Å high. It was cut from the bcc crystal (a = 3.130 Å in PBEsol), and its lowest 32 atoms are held. The clean slab was relaxed in each semilocal method, also from one random shake, which found nothing lower by over 0.02 eV. No other reconstruction was tried, whatever the real face does.", "method": {"PBEsol": "Plane-wave PAW in the DFT code, with a cutoff of 420 eV (the middle of a smooth one), 3 × 3 k-points centred on Γ, Gaussian smearing of 0.15 eV extrapolated to zero, and a dipole correction. Sites and saddles were run without spin, unless a test of each found a lower magnetic state. Each site and saddle is converged to 0.03 eV/Å on DFT's own forces, and each saddle's DFT curvature along its path is negative or nearly zero, unless a doubt says otherwise. Forces had an SCF tolerance of 1e-6 eV an atom, which is looser than the default. Each energy had the default, and the program's search for lower electronic states. In a magnetic slab that search keeps the order of the slab's moments.", "r²SCAN+rVV10": "Converged in the same way at its own lattice constant (+0.4%), with a cutoff of 450 eV. Its points began at PBEsol's, and it had no search of its own for other sites or paths.", "RPBE": "Converged in the same way at its own lattice constant (+1.4%), with a cutoff of 420 eV. Its points began at PBEsol's, and it had no search of its own for other sites or paths.", "search": "The learned potential PET-MAD-S v1.6.0, corrected to this case's 82 PBEsol points, proposed the structures. From 9 unlike places it found 1 site and traced 10 paths between sites, and 6 exchanges with one surface atom, of which DFT followed the lowest if it came within about 0.6 eV of the hops. Every energy here is DFT's, but which sites a saddle joins, and the stability of each point in other directions, rest on that corrected potential.", "left_out": "The energies have no zero-point or thermal part, and no spin–orbit coupling. The cell is neutral, and the surface has no defects but those named."}, "known_errors": ["Against 87 measured barriers on flat faces, mostly of metals, r²SCAN+rVV10's median error is 26% (0.08 eV), more often too high than too low, which misses our mark of 20%. Between cases that share an adatom or a substrate and differ by over 0.1 eV, it has the right order in 169 of 186 pairs, with a mean error of 47% of the mean difference. The measurements have errors too, and those of different laboratories sometimes differ severalfold. On the 67 that all three have, the median errors are 25% in r²SCAN+rVV10, 26% in PBEsol and 19% in RPBE.", "Against 26 measured adsorption energies of metal atoms, nearly all on metals, r²SCAN+rVV10's median error is 26% (0.53 eV; always guessing the measured median gives 15%), and it binds too strongly in 21. That misses our mark of 10%.", "A harder search from other starts, begun on another potential, was made for 24 random cases of this sort. It changed none of 31 barriers by over 0.03 eV, and 2 more had a value in only one of the searches. Rearranged structures are only met by chance, and it met one over 0.1 eV below the usual search's lowest in 1 of those cases. In one its lowest site was 1.6 eV (20%) higher.", "In 15 random cases on flat metals, two more layers with a finer k-mesh and more vacuum changed barriers by a mean of 0.01 eV (2% of their mean size) and at most 0.03 eV, and adsorption energies by a mean of 0.04 eV (1% or less of their mean size) and at most 0.14 eV. In 1 case the larger cell gave no barrier. In one more the two cells' lowest sites were unlike structures, 2.8 eV apart.", "In 11 random cases on flat metals, a wider cell changed barriers by a mean of 0.01 eV (3% of their mean size) and at most 0.07 eV, and adsorption energies by a mean of 0.04 eV (1% of their mean size) and at most 0.11 eV. In one more the two cells' lowest sites were unlike structures, 1.1 eV apart."], "meanings": "An adsorption energy is from the clean slab and the free atom, and is negative where the atom binds. A barrier for hopping is the highest saddle on the lowest route that was found from the adatom's lowest site to a copy of it, less that site's energy. A structure counts as rearranged, and not as a site, if an atom of the slab has left its place, or if the adatom lies over 2 Å below where it would touch the slab from above (by covalent radii). In an exchange the adatom takes a surface atom's place, and that atom becomes the adatom. Its barrier also counts from the lowest site.", "doubts": ["Some of these results are doubtful; see the notes after them."], "energies_eV": {"barrier for hopping, in the easiest direction": {"PBEsol": 1.259, "r²SCAN+rVV10": 1.367, "RPBE": 1.201}, "barrier for exchange with a surface atom": {"PBEsol": 1.481, "r²SCAN+rVV10": 1.618, "RPBE": 1.425}, "adsorption energy": {"PBEsol": -5.529, "r²SCAN+rVV10": -5.398, "RPBE": -4.476}}, "agreement_between_methods": ["The barrier for hopping spans 0.166 eV among these 3 methods, or 13% of their mean size.", "The adsorption energy spans 1.053 eV among these 3 methods, or 21% of their mean size.", "Of the easiest hop and exchange, the easiest hop is lower in PBEsol, r²SCAN+rVV10 and RPBE.", "They agree on the sign of each energy that more than one of them gives."], "rates_per_second": {"about": "At 25, 100, 250 and 400 °C, for crossing one copy of that saddle from the site that its barrier counts from, by transition-state theory with no tunnelling or recrossing. Every method takes PBEsol's prefactors, which treat the adatom alone, on a held slab, as a quantum harmonic oscillator. The prefactors haven't been checked against measurements, and an error of 0.1 eV in a barrier changes a rate 49-fold at 25 °C and 5.6-fold at 400 °C.", "hopping, in the easiest direction": {"prefactor": "2.7e12, 2.7e12, 2.7e12, 2.7e12 (from vibrations of 3.4, 3.4 and 4.1 THz at the site, and 3.5 and 5.1 THz across the saddle)", "PBEsol": "1.4e-9, 2.6e-5, 2.0e0, 1.0e3", "r²SCAN+rVV10": "2.1e-11, 9.2e-7, 1.8e-1, 1.6e2", "RPBE": "1.3e-8, 1.6e-4, 7.2e0, 2.7e3", "fastest_over_slowest": "6.4e2, 1.7e2, 40, 17"}, "exchange with a surface atom": {"prefactor": "2.7e12, 2.7e12, 2.7e12, 2.7e12 (assumed to be that for hopping in the easiest direction, so these rates may be tenfold off or more)", "PBEsol": "2.5e-13, 2.7e-8, 1.4e-2, 2.2e1", "r²SCAN+rVV10": "1.2e-15, 3.7e-10, 6.9e-4, 2.1e0", "RPBE": "2.2e-12, 1.5e-7, 5.0e-2, 5.7e1", "fastest_over_slowest": "1.8e3, 4.0e2, 72, 28"}}, "routes_in_PBEsol": {"barrier for hopping, in the easiest direction": "Routes of this height span the whole plane. On the corrected potential one of them has 4 moves, of 0.1, 3.0, 0.1 and 3.0 Å, and advances by (-3.1, 3.1) Å. A move of under 0.3 Å is the surface's own rearrangement, such as a dimer's flip.", "barrier for exchange with a surface atom": "On the corrected potential the Mo atom that is pushed out ends 4.7 Å from where the adatom was."}, "sites_and_saddles_in_PBEsol": {"lowest site": {"place": "0.2 Å from a fourfold hollow", "nearest_neighbours_A": "1 Mo at 2.79, 2 Mo at 2.80, 1 Mo at 2.81, 1 Mo at 2.98", "height_over_the_clean_slab's_outermost_atom_A": 1.59, "most_displaced_atom_of_the_slab": "Mo, by 0.35 Å", "adatom's_Bader_charge_e": -0.31, "adatom's_Hirshfeld_moment_muB": 0.0, "change_in_the_work_function_eV": 0.01, "atoms_around_the_adatom_A": "Sn 0.00 0.00 0.00; Mo 1.63 -1.63 -1.57; Mo -1.69 -1.58 -1.57; Mo 1.59 1.70 -1.56; Mo -1.65 1.64 -1.58; Mo -0.05 0.05 -2.98"}, "saddle of the hop": {"energy_over_the_lowest_site_eV": 1.259, "place": "a bridge", "nearest_neighbours_A": "2 Mo at 2.64, 1 Mo at 3.11, 1 Mo at 3.12", "height_over_the_clean_slab's_outermost_atom_A": 1.41, "most_displaced_atom_of_the_slab": "Mo, by 0.65 Å", "adatom's_Bader_charge_e": -0.16, "adatom's_Hirshfeld_moment_muB": 0.0, "change_in_the_work_function_eV": 0.06, "adatom's_rough_share_of_the_motion_along_the_path": 0.92, "atoms_around_the_adatom_A": "Sn 0.00 0.00 0.00; Mo -0.01 2.32 -1.26; Mo -0.01 -2.32 -1.26; Mo 1.52 0.00 -2.72; Mo -1.54 0.00 -2.71; Mo 2.96 -1.53 -1.41; Mo 2.96 1.53 -1.41; Mo -2.97 1.53 -1.41; Mo -2.98 -1.53 -1.41"}, "saddle of the exchange": {"energy_over_the_lowest_site_eV": 1.481, "nearest_neighbours_A": "1 Mo at 2.78, 1 Mo at 2.79, 2 Mo at 2.92, 1 Mo at 3.22, 1 Mo at 3.23", "height_over_the_clean_slab's_outermost_atom_A": 0.87, "most_displaced_atom_of_the_slab": "Mo, by 2.15 Å, with its neighbours 1 Mo at 2.40, 2 Mo at 2.55, 1 Mo at 2.65 Å", "adatom's_Bader_charge_e": -0.2, "adatom's_Hirshfeld_moment_muB": 0.0, "change_in_the_work_function_eV": 0.06, "adatom's_rough_share_of_the_motion_along_the_path": 0.41, "atoms_around_the_adatom_A": "Sn 0.00 0.00 0.00; Mo -1.02 1.02 -2.37; Mo 1.98 -1.97 0.01; Mo -2.71 -0.68 -0.85; Mo 0.67 2.71 -0.85; Mo -0.92 -2.13 -2.23; Mo 2.14 0.93 -2.23; Mo -2.40 2.41 -0.89; Mo 2.17 -2.16 -2.37; Mo 0.59 -0.58 -3.88; Mo 0.55 -3.91 -0.81; Mo 3.93 -0.55 -0.81"}, "end of the exchange": {"nearest_neighbours_A": "1 Mo at 2.83, 1 Mo at 2.88, 2 Mo at 2.95, 1 Mo at 3.02, 2 Mo at 3.09, 2 Mo at 3.17", "height_over_the_clean_slab's_outermost_atom_A": 0.51, "most_displaced_atom_of_the_slab": "Mo, by 2.94 Å, with its neighbours 1 Mo at 2.37, 2 Mo at 2.50 Å", "place": "in the place of the atom that it pushed out", "adatom's_Bader_charge_e": -0.09, "adatom's_Hirshfeld_moment_muB": 0.0, "change_in_the_work_function_eV": -0.22, "atoms_around_the_adatom_A": "Sn 0.00 0.00 0.00; Mo 1.89 -1.89 0.92; Mo -1.51 1.51 -1.93; Mo 1.65 1.51 -1.93; Mo -1.51 -1.65 -1.93; Mo 1.63 -1.63 -1.96; Mo -3.04 -0.08 -0.56; Mo 0.08 3.04 -0.56; Mo 3.13 -0.22 -0.46; Mo 0.22 -3.13 -0.46; Mo 0.06 -0.06 -3.49"}}, "clean_surface": {"work_function_eV": {"PBEsol": 4.1, "r²SCAN+rVV10": 4.1, "RPBE": 3.81}, "top_layer's_d_band_centre_from_the_Fermi_level_eV": {"PBEsol": {"Mo": -0.02}}, "largest_Hirshfeld_moment_of_an_atom_muB": {"PBEsol": 0.0, "r²SCAN+rVV10": 0.69, "RPBE": 0.0}}, "free_atom": {"moment_muB": {"PBEsol": 2.0, "r²SCAN+rVV10": 2.0, "RPBE": 2.0}, "has_fractional_occupations_in": ["PBEsol"]}, "notes_on_the_results": {"doubts": ["The clean slab is magnetic in r²SCAN+rVV10 (up to 0.69 μB on an atom), but not in PBEsol and RPBE. That magnetism may be an error of the functional, which its values then carry."]}, "run_times": ["r²SCAN+rVV10 relaxation of a bulk metal in the DFT code (1 atoms): 9 s on 8 vCPUs (AMD EPYC).", "r²SCAN+rVV10 relaxation of a clean slab (96 atoms): 3,451 s on 16 vCPUs (AMD EPYC).", "PBEsol relaxation of a bulk metal in the DFT code (1 atoms): 7 s on 8 vCPUs (AMD EPYC).", "PBEsol relaxation of a clean slab, 2 runs (96 atoms): 278 to 531 s each on 16 vCPUs (AMD EPYC).", "search for sites and paths on the learned potential PET-MAD-S v1.6.0 (97 atoms): 485 s on 8 vCPUs (AMD EPYC).", "PBEsol single points that steer the search in the DFT code, 6 runs (97 atoms): 12 to 23 s each on one H100.", "search for sites and paths on the learned potential PET-MAD-S v1.6.0, corrected to the DFT points so far, 6 runs (97 atoms): 614 to 1,301 s each on 8 vCPUs (AMD EPYC, Intel Xeon).", "PBEsol points that settle a minimum, and its search for lower states, in the DFT code, 3 runs (97 atoms): 42 to 102 s each on one H100.", "PBEsol points that settle a saddle, and its search for lower states, in the DFT code, 7 runs (97 atoms): 47 to 156 s each on one H100.", "search for sites and paths on the learned potential PET-MAD-S v1.6.0, corrected to the DFT points so far (97 atoms): 1,028 s on 16 vCPUs (AMD EPYC).", "PBEsol single point of a clean slab, with the search for lower states, in the DFT code (96 atoms): 424 s on 16 vCPUs (AMD EPYC).", "PBEsol states of a free atom in the DFT code (1 atoms): 70 s on 8 vCPUs (AMD EPYC).", "PBEsol single points for the adatom's vibrations in the DFT code, 3 runs (97 atoms): 22 to 38 s each on one H100.", "r²SCAN+rVV10 single point of a clean slab, with the search for lower states, in the DFT code (96 atoms): 1,305 s on 16 vCPUs (AMD EPYC).", "r²SCAN+rVV10 states of a free atom in the DFT code (1 atoms): 148 s on 8 vCPUs (AMD EPYC).", "r²SCAN+rVV10 points that settle a minimum, and its search for lower states, in the DFT code (97 atoms): 111 s on one H100.", "r²SCAN+rVV10 points that settle a saddle, and its search for lower states, in the DFT code, 3 runs (97 atoms): 121 to 155 s each on one H100.", "RPBE relaxation of a bulk metal in the DFT code (1 atoms): 7 s on 8 vCPUs (AMD EPYC).", "RPBE relaxation of a clean slab, 2 runs (96 atoms): 254 to 824 s each on 16 vCPUs (AMD EPYC).", "RPBE single point of a clean slab, with the search for lower states, in the DFT code (96 atoms): 613 s on 16 vCPUs (AMD EPYC).", "RPBE states of a free atom in the DFT code (1 atoms): 39 s on 8 vCPUs (AMD EPYC).", "RPBE points that settle a minimum, and its search for lower states, in the DFT code (97 atoms): 106 s on one H100.", "RPBE points that settle a saddle, and its search for lower states, in the DFT code, 3 runs (97 atoms): 74 to 191 s each on one H100."]}